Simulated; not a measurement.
{"formula": "Ba2Ta2TeO10", "space_group": "Pbca", "property": "spin–orbit splittings at the band edges", "method": {"name": "r²SCAN with spin–orbit coupling", "program": "dft", "known_error": "In our tests on 11 semiconductors with no atom heavier than tellurium, r²SCAN's split-off energies were typically 5% under the measured ones (in Carrier and Wei, arXiv:cond-mat/0403409), while its gaps are usually too narrow, and its spin splittings have had only one test against measurement (Sakano et al., arXiv:1205.3005)."}, "notes": ["The bands, and so the gap, were made self-consistent with spin–orbit coupling, with no atom moved.", "The crystal has an inversion, which with time reversal keeps every level twofold, so no band's spins are split.", "Coordinates of k are in the reciprocal axes of the conventional cell.", "The remaining notes are on the crystal's structure and ground state.", "In a wide-gap oxide of Ti, V, Nb, Ta, Mo or W, the gap in r²SCAN is typically 0 to 15% below the measured edge of absorption, by our tests."], "values": {"r²SCAN_gap_without_the_coupling_eV": 3.96, "r²SCAN_gap_with_the_coupling_eV": 3.96, "valence_top_at": "near k = (0.25, 0, 0)", "conduction_bottom_at": "Γ", "valence_spin_splitting_meV": 0, "valence_spin_splitting_coefficient_α_eV_Å": 0, "conduction_spin_splitting_meV": 0, "conduction_spin_splitting_coefficient_α_eV_Å": 0}, "structure": {"cell": {"a": 7.225, "b": 12.56, "c": 9.973}, "sites": [["Ba", "8c", 0.0132, 0.1424, 0.3899], ["Ta", "8c", 0.2031, 0.1042, 0.7546], ["Te", "4a", 0, 0, 0], ["O", "8c", 0.0552, 0.5829, 0.8305], ["O", "8c", 0.081, 0.1376, 0.9318], ["O", "8c", 0.122, 0.5541, 0.3461], ["O", "8c", 0.2199, 0.2421, 0.7045], ["O", "8c", 0.2327, 0.5151, 0.595]], "relaxed_in": "r²SCAN", "starting_structure": "a guess, made by putting other elements into another crystal's structure, and relaxing or resizing it with learned potentials"}, "ground_state": {"method": "r²SCAN", "program": "dft", "energy_above_hull_meV_per_atom": 0, "magnetic_order": "none"}, "notes_on_the_results": {"notes": ["Without the coupling, neither edge is a threefold level that lies clear of the other bands, so no split-off energy is given."]}, "run_times": {"this_property": ["r²SCAN+SOC single point with band energies (60 atoms, 12 k-points, with a search for the band edges over many further k-points): 1.9 min on 16 vCPUs (AMD EPYC)."]}}